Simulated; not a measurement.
{"formula": "ZnGeP2", "space_group": "I-42d", "property": "the phonon spectrum, its stability, and the vibrational entropy and zero-point energy", "method": {"name": "harmonic phonons, starting from the crystal as relaxed in r²SCAN", "program": "dft", "settings": {"functional": "PBEsol"}, "run_in": "PBEsol", "as_run": ["The crystal was first relaxed again in that method, from 19.89 to 19.69 Å³ per atom.", "The LO–TO splitting is from Born charges and ε∞ found by perturbation theory with PBEsol."], "by_quantity": ["standard entropy: PBEsol, harmonic, at 298 K, on the crystal relaxed again in that", "heat capacity: PBEsol, harmonic, at constant volume, at 298 K, on the crystal relaxed again in that", "highest phonon at Γ without LO–TO splitting: PBEsol, harmonic, on the crystal relaxed again in that"], "in_general": "Force constants come from frozen waves, after relaxing the crystal again if the functional is another, and the LO–TO splitting from Born charges. Anharmonicity is left out, so a structure that heat keeps stable can have imaginary modes. Soft modes depend strongly on the cell, and therefore on the functional. Nine in ten simple crystals' entropies lie within 6% of measured ones (76 tests; CRC Handbook; Robie and Hemingway, 1995). The DFT code gives the forces and Born charges. Our own scripts find the force constants and frequencies at the calculated wavevectors. phonopy interpolates between them, and the scripts sum over its modes."}, "notes": ["Harmonic phonons with PBEsol, by frozen waves at 4 distinct wavevectors, interpolated by phonopy from a superlattice that is at least 10 Å across. The crystal was first relaxed again in that method, from 19.89 to 19.69 Å³ per atom. The LO–TO splitting is from Born charges and ε∞ found by perturbation theory with PBEsol.", "Dispersion: every mode's frequency in cm⁻¹ along three lines from Γ, in the reciprocal axes of the conventional cell, up to the wave that doubles the primitive cell. A point with * is interpolated. At ζ = 0 the modes have the field of a long wave along that line."], "values": {"has_no_imaginary_phonon_by_PBEsol": true, "lowest_optical_phonon_at_Γ_(negative_if_imaginary)_by_PBEsol_in_cm⁻¹": 93, "highest_phonon_at_Γ_without_the_LO_shift_by_PBEsol_in_cm⁻¹": 387, "lowest_phonon_among_the_waves_that_double_the_cell_(negative_if_imaginary)_by_PBEsol_in_cm⁻¹": 74, "most_imaginary_phonon_(negative_or_0_if_there_is_none)_by_PBEsol_in_cm⁻¹": 0, "top_of_the_phonon_spectrum_by_PBEsol_in_cm⁻¹": 393, "mean_phonon_frequency_by_PBEsol_in_cm⁻¹": 241, "ratio_of_the_lowest_phonon_gap's_upper_edge_to_its_lower_(1_if_there_is_no_gap)_by_PBEsol": 1.27, "zero-point_energy_by_PBEsol_in_meV_per_atom": 44.9, "vibrational_entropy_at_298_K_by_PBEsol_in_J/(K·mol_of_atoms)": 26.8, "harmonic_heat_capacity_at_298_K_by_PBEsol_in_J/(K·mol_of_atoms)": 21.9}, "structure": {"cell": {"a": 5.447, "c": 10.73}, "sites": [["Zn", "4a", 0, 0, 0], ["Ge", "4b", 0, 0, 0.5], ["P", "8d", 0.2542, 0.25, 0.125]], "relaxed_in": "r²SCAN", "starting_structure": "a measured one from the Crystallography Open Database"}, "notes_on_the_results": {"notes": ["Structure in PBEsol: {\"group\": \"I-42d\", \"cell\": {\"a\": 5.424, \"c\": 10.706}, \"sites\": [[\"Zn\", \"4a\", 0, 0, 0], [\"Ge\", \"4b\", 0, 0, 0.5], [\"P\", \"8d\", 0.2517, 0.25, 0.125]]} Neighbours: Zn has 4 P at 2.34 Å [ZnP₄ tetrahedron]. Ge has 4 P at 2.33 Å [GeP₄ tetrahedron]. P has 2 Ge at 2.33 Å and 2 Zn at 2.34 Å. The shortest Zn–Zn distance is 3.81 Å, Zn–Ge 3.81 Å and Ge–Ge 3.81 Å.", "Stability: no mode is imaginary at the wavevectors that were calculated, and the interpolation finds none between them, though it can miss a weak instability to a uniform strain.", "At Γ the optical modes are at 93 (×2), 118, 121, 137 (×2), 202 (×2), 240, 318, 321, 330 (×2), 340, 355, 360 (×2), 371 (×2), 378 and 387 cm⁻¹. That is without the field of a longitudinal wave, with which the highest is 393 cm⁻¹. No mode elsewhere is higher.", "On the zone's boundary, where a wave doubles the cell, the lowest mode at each point is 74 cm⁻¹ at q = (1/2, 1/2, 0), 83 cm⁻¹ at q = (0, 0, 1) and 84 cm⁻¹ at q = (1/2, 0, 1/2). The softest has 50% of its kinetic energy on Zn, 26% on P and 24% on Ge. Zn moves furthest. Here q is in the reciprocal axes of the conventional cell.", "Branches, with each element's share of their kinetic energy: 12 from 0 to 240 cm⁻¹ (43% Zn, 38% Ge, 19% P); 12 from 305 to 393 cm⁻¹ (81% P, 12% Ge). The gap between them is 65 cm⁻¹ wide, and the frequency of its upper edge is 1.27 times that of its lower edge.", "The mean frequency is 241 cm⁻¹. By element it is 156 for Zn, 193 for Ge and 308 for P. At 298 K the root-mean-square displacement along one axis, averaged over all directions, is 0.097 Å for Zn, 0.082 Å for Ge and 0.084 Å for P.", "The zero-point energy is 44.9 meV per atom, and the vibrational free energy, with it, is 5 meV per atom at 298 K, −107 at 600 K and −313 at 1000 K. At 298 K the entropy is 26.8 and the heat capacity at constant volume 21.9 J/(K·mol of atoms), which is 88% of 3R. These leave out anharmonicity and thermal expansion.", "Along (ζ, 0, 0), ζ = 0: 0 (×3), 93 (×2), 118, 121, 137 (×2), 202, 203, 240, 318, 321, 330, 333, 340, 355, 360, 363, 371, 378, 386, 387; ζ = 1/4*: 50, 57, 80, 99, 100, 110, 120, 136, 137, 198, 199, 227, 312, 322, 333, 334, 336, 342, 363, 366, 379, 380, 385, 388; ζ = 1/2*: 83, 91, 94, 96, 111, 124, 126, 133, 154, 182, 186, 208, 305, 324, 326, 339, 340, 345, 363, 365, 379, 382, 385, 387; ζ = 3/4*: 87, 91, 94, 98, 101, 106, 108, 112, 164, 167, 208, 220, 315, 324, 334, 339, 348, 353, 363, 368, 373, 380, 380, 381; ζ = 1: 83 (×2), 85 (×2), 99 (×2), 99 (×2), 162 (×2), 229 (×2), 326 (×2), 338 (×2), 357 (×2), 364 (×2), 370 (×2), 379 (×2).", "Along (ζ, ζ, 0), ζ = 0: as above; ζ = 1/8*: 33, 39, 61, 93, 101, 113, 118, 136, 137, 201, 202, 234, 316, 321, 332, 332, 340, 344, 364, 366, 375, 379, 381, 390; ζ = 1/4*: 60, 75, 90, 95, 101, 115, 121, 124, 133, 201, 205, 221, 312, 322, 333, 335, 339, 342, 364, 367, 377, 377, 383, 389; ζ = 3/8*: 77, 82, 82, 88, 95, 97, 109, 134, 155, 199, 214, 218, 313, 325, 332, 335, 348, 350, 364, 366, 372, 377, 381, 385; ζ = 1/2: 74 (×2), 77 (×2), 89 (×2), 125 (×2), 183 (×2), 220 (×2), 320 (×2), 333 (×2), 357 (×2), 365 (×2), 368 (×2), 381 (×2).", "Along (0, 0, ζ), ζ = 0: 0 (×3), 93 (×2), 118, 121, 137 (×2), 202 (×2), 240, 318, 321, 330 (×2), 355, 355, 360 (×2), 371 (×2), 378, 393; ζ = 1/4*: 23 (×2), 43, 94 (×2), 116, 117, 131 (×2), 208 (×2), 234, 320, 323, 330 (×2), 355, 356, 360 (×2), 371 (×2), 378, 392; ζ = 1/2*: 46 (×2), 85, 94 (×2), 109, 112, 118 (×2), 218, 218 (×2), 325, 328 (×2), 329, 354, 359, 362 (×2), 371 (×2), 377, 389; ζ = 3/4*: 67 (×2), 91 (×2), 101, 102, 106 (×2), 127, 193, 226 (×2), 326 (×2), 332, 337, 353, 360, 363 (×2), 371 (×2), 376, 384; ζ = 1: 83 (×2), 85 (×2), 99 (×2), 99 (×2), 162 (×2), 229 (×2), 326 (×2), 338 (×2), 357 (×2), 364 (×2), 370 (×2), 379 (×2)."]}, "run_times": {"this_calculation": ["PBEsol single point, 34 runs: from 4 s (8 atoms, 245 k-points) to 67 s (16 atoms, 64 k-points) on 4 vCPUs (Intel Xeon), summing to 20 min.", "PBEsol relaxation (8 atoms, 75 k-points, 5 steps): 10 s on 4 vCPUs (Intel Xeon).", "PBEsol single point with band energies, 2 runs (8 atoms, 75 k-points): 6 s (bands at 21 k-points) and 24 s (bands at 62 k-points) on 4 vCPUs (Intel Xeon).", "PBEsol DFPT permittivity and Born charges with their ground state (8 atoms, 147 k-points, 2,400-point non-uniform k-mesh for the field's response in a reduced basis): 6.9 min on 16 vCPUs (Intel Xeon).", "phonopy, phonon spectrum and thermal properties from given force constants (8 atoms): 2 s on 4 vCPUs (Intel Xeon).", "phonopy, phonon dispersion from given force constants (8 atoms): 2 s on 4 vCPUs (Intel Xeon).", "Together these used 3.2 vCPU-hours."]}}